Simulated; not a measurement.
{"formula": "MoPt2Ge2Si", "space_group": "Pmc2_1", "property": "electric field gradients and quadrupole couplings", "method": {"name": "r²SCAN", "program": "dft", "known_error": "These runs use's own PAW data, which differ from the ground state's."}, "notes": ["The gradients are for atoms at rest. Vzz is the tensor's principal value of largest size. A coupling is the size of eQVzz/h, for the isotope's tabulated quadrupole moment Q (Stone, IAEA, INDC(NDS)-0833, 2021). A site's number counts its element's sites in the structure's order.", "Spin–orbit coupling is left out, which can move the gradients at and beside Pt. In our tests it moved some heavy elements' by next to nothing, and Bi's in Bi₂Se₃ by over half."], "caution": "Some of these results are doubtful; see the notes after them.", "values": {"sites": {"Mo": {"Vzz_1e21_V_per_m2": -2.54, "asymmetry": 0.7, "isotope": "95Mo", "quadrupole_coupling_size_MHz": 1.35, "highest_NQR_line_MHz": 0.376}, "Pt1": {"Vzz_1e21_V_per_m2": 11.8, "asymmetry": 0.47, "Vzz_axis": "along a"}, "Pt2": {"Vzz_1e21_V_per_m2": 5.74, "asymmetry": 0.71, "Vzz_axis": "along a"}, "Ge1": {"Vzz_1e21_V_per_m2": -7.57, "asymmetry": 0.39, "isotope": "73Ge", "quadrupole_coupling_size_MHz": 35.9, "highest_NQR_line_MHz": 5.91}, "Ge2": {"Vzz_1e21_V_per_m2": 10.4, "asymmetry": 0.64, "isotope": "73Ge", "quadrupole_coupling_size_MHz": 49.4, "highest_NQR_line_MHz": 7.95}, "Si": {"Vzz_1e21_V_per_m2": -3.82, "asymmetry": 0.73}}}, "structure": {"cell": {"a": 3.544, "b": 9.417, "c": 5.591}, "sites": [["Mo", "2a", 0, 0.1015, 0], ["Pt", "2a", 0, 0.2047, 0.4952], ["Pt", "2b", 0.5, 0.4628, 0.4972], ["Ge", "2a", 0, 0.3775, 0.1665], ["Ge", "2b", 0.5, 0.2745, 0.8125], ["Si", "2b", 0.5, 0.0626, 0.326]], "relaxed_in": "r²SCAN", "starting_structure": "a calculated one from the Open Quantum Materials Database"}, "ground_state": {"method": "r²SCAN", "program": "dft", "energy_above_hull_meV_per_atom": 1, "magnetic_order": "none"}, "notes_on_the_results": {"notes": ["By Löwdin's projections in the DFT code, Pt1's d orbitals hold 8.94 electrons, and dxy + dx²−y² − (dxz + dyz)/2 − dz² is −0.03, with z along the axis of Vzz; Pt2's d orbitals hold 8.96 electrons, and dxy + dx²−y² − (dxz + dyz)/2 − dz² is −0.07, with z along the axis of Vzz. These counts move charge from anions to cations, so they compare only between sites with like neighbours, and to about 0.03 electron. A positive imbalance makes Vzz more positive, but uneven p orbitals, which aren't counted, often outweigh it.", "The gradient at Pt1 and Pt2 is what is left of large parts that cancel.", "At Mo, Ge1, Ge2 and Si, a coarser mesh of k-points may change the gradient by up to a quarter, or by 0.04 × 10²¹ V/m² where it is small.", "We haven't compared a gradient at Pt1 and Pt2 with measurement, so the known error doesn't cover it."]}, "run_times": {"this_property": ["r²SCAN single point with electric field gradients (12 atoms, 1,040 k-points): 2.5 min on 4 vCPUs (Intel Xeon).", "r²SCAN single point with electric field gradients on a coarser k-mesh as a check (12 atoms, 462 k-points): 49 s on 4 vCPUs (Intel Xeon).", "r²SCAN single point (12 atoms, 462 k-points): 73 s on 4 vCPUs (AMD EPYC).", "Together these used 18 vCPU-minutes."]}}